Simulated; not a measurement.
{"formula": "Zn3O(SO4)2", "space_group": "P2_1/m", "property": "point defect", "of": {"defect": "F on O's site", "site": ["O", "2e", 0.1301, 0.25, 0.008]}, "method": {"name": "HSE06 supercell at one k-point, with the atoms held where r²SCAN left them after a search in PBEsol, and corrected for its size", "program": "VASP 6.6.1, with our DFT code for the band gap and the permittivities, and pydefect 0.10.1 for the correction"}, "notes": ["Only the nearest neighbours are listed, so longer bonds may be left out.", "The remaining notes are on the crystal's structure and ground state.", "The gap in r²SCAN is typically 20 to 30% too narrow, by our tests."], "caution": "Some of these results are doubtful; see the notes after them.", "values": {"host_band_gap_eV": 5.62, "stable_charges": [1, -1], "transition_levels": [{"charges": "+1/-1", "above_valence_band_eV": 4.35, "below_conduction_band_eV": 1.27}]}, "structure": {"cell": {"a": 7.397, "b": 6.651, "c": 7.934, "beta": 117.83}, "sites": [["Zn", "2a", 0, 0, 0], ["Zn", "2e", 0.1662, 0.25, 0.7778], ["Zn", "2e", 0.3743, 0.25, 0.2572], ["S", "2e", 0.5556, 0.25, 0.7143], ["S", "2e", 0.8489, 0.25, 0.3], ["O", "2e", 0.1301, 0.25, 0.008], ["O", "2e", 0.3983, 0.25, 0.5135], ["O", "2e", 0.4529, 0.25, 0.8351], ["O", "2e", 0.6333, 0.25, 0.2556], ["O", "2e", 0.9775, 0.25, 0.506], ["O", "4f", 0.1085, 0.5698, 0.7869], ["O", "4f", 0.3108, 0.5703, 0.2422]], "relaxed_in": "r²SCAN", "starting_structure": "a measured one from the Crystallography Open Database"}, "ground_state": {"method": "r²SCAN", "program": "our DFT code", "energy_above_hull_meV_per_atom": 6, "magnetic_order": "none"}, "notes_on_the_results": {"notes": ["Charges from +1 to −1 were calculated, in a supercell of 84 atoms whose images lie 9.9 Å apart. There, at one mean-value k-point, away from Γ, VASP relaxed 14 defect structures with PBEsol, and then, with r²SCAN, the best at each charge that the defect held. A relaxation stops, often at its first step in the second functional, once it is predicted to gain under 4 meV more in the first or 8 meV in the second, and that gain is counted. One that runs out of steps may have up to 50 meV left. The size correction (after Kumagai and Oba) uses a static permittivity of 7.2 to 14.0 by axis. Of three sites it is on the one that is lowest at a charge of +1, by 0.56 and 0.75 eV in PBEsol. Its other charges were started only there, and on another site its levels may differ. Of the seven sites that O has, only three were calculated.", "VASP then ran HSE06 on four of the defect's structures and on the perfect cell, with the atoms held. Those are the states that were stable in r²SCAN or might become so, and the hybrid hasn't tested any other charge. The valence-band top is the perfect cell's highest level, moved by r²SCAN's step from its k-point to the true top, and the gap of 5.6 eV is HSE06's by our DFT code.", "As the Fermi level rises through the gap, the defect's charge goes from +1 to −1. (+1/−1) lies 4.35 eV above the valence-band top and 1.27 eV below the conduction-band bottom. It takes more than one electron at once (negative U), and there the charge 0 lies 0.86 eV higher.", "Counting from the valence-band top, the study from r²SCAN's energies, in the same gap, has (+1/−1) at 4.23 eV.", "At a charge of +1, it has 4 Zn at 2.02 to 2.21 Å, where O had 4 Zn at 1.91 to 1.97 Å. At a charge of −1, it has 3 Zn at 1.96 to 2.10 Å, where O had 4 Zn at 1.91 to 1.97 Å (of which 1 Zn is now 3.27 Å away), and lies 1.5 Å off the site, and one O atom has moved 1.1 Å away from the defect's site.", "At a charge of −1 at least one starting structure didn't settle, or rearranged the whole cell, and is left out.", "HSE06 often makes so wide a gap too narrow, by a few tenths of an eV or, in the widest, by over 2 eV, so levels may lie further from one edge or both than is given, and one just inside the true gap may be missed."], "on_the_method": {"known_error": "Twenty donors' levels were 0.13 eV from measured ones on average, but the eight deeper than 0.1 eV were 0.3 off and the worst 1.2."}}, "run_times": {"this_property": ["Our DFT code, r²SCAN single point (28 atoms, 36 k-points): 11 s on 4 vCPUs (AMD EPYC).", "Our DFT code, HSE06 single point (28 atoms, 20 k-points): 59 s on 16 vCPUs (AMD EPYC).", "Our DFT code, r²SCAN single point with band energies (28 atoms, 64 k-points, bands at 4 k-points): 9 s on 16 vCPUs (AMD EPYC).", "Our DFT code, r²SCAN DFPT Γ-point phonons, permittivity and Born charges with their ground state (28 atoms, 36 k-points, further k-points of its own for the field's response): 91 s on 16 vCPUs (AMD EPYC).", "pydefect, finite-size charge corrections, 22 runs: 2 to 5 s each on 4 vCPUs (AMD EPYC), summing to 56 s.", "Its runs, timed or not, include those on the perfect crystal, and the semilocal search for the defect's structures."]}}